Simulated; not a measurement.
{"formula": "C8H16Au2N8Zn", "space_group": "C2/m", "property": "relaxed structure and formation energy", "method": {"name": "r²SCAN+rVV10", "program": "dft", "known_error": "On molecular and organic crystals with hydrogen in our tests, none with a Hubbard U, it put 14 formation energies 0.1 eV per atom below their measured enthalpies, and made volumes 5% too small, on average. Its competing phases and elements may have used one too. Put on one zero, their energies agreed within 0.13 meV per atom in nine of ten, but about one magnetic run in fifty ended in another state."}, "notes": ["The values with spin–orbit coupling rest on a further run, with no atom moved. All the others leave it out.", "The hull is built from a list of measured and predicted phases of these elements, in the same method. Most of those were relaxed by a learned potential and then loosely by DFT, which in a few left the potential's cell as it was.", "In our tests the cohesive energies of 22 transition metals missed by 0.4 eV per atom on average, and a compound carries its elements' errors in proportion.", "The formation energy leaves out zero-point energy, which matters with so much hydrogen, and in our tests those of compounds rich in N–H bonds lay 0.06 to 0.19 eV per atom below their measured enthalpies.", "An organic compound can lie far above the hull and still keep, since its bonds change only over high barriers.", "The groups are judged by their atoms' distances, and leave out bonds to metals.", "A label such as Au1 counts that element's sites, in the structure's order.", "Our list of phases has no other structure of this formula, so none was compared.", "The gap in r²SCAN+rVV10 is typically 20 to 30% too narrow, by our tests.", "With spin–orbit coupling a gap in r²SCAN+rVV10 is usually too narrow, so it needn't be nearer the real one than the gap without."], "values": {"formation_energy_eV_per_atom": -0.095, "energy_above_hull_meV_per_atom": 156, "cohesive_energy_eV_per_atom": 4.29, "band_gap_eV": 2.09, "gap_is_direct": true, "least_direct_gap_eV": 2.09, "density_g_per_cm3": 3.18, "volume_Å3_per_atom": 10.21, "magnetic_order": "none", "formation_energy_with_spin_orbit_eV_per_atom": -0.094, "band_gap_with_spin_orbit_eV": 1.92, "least_direct_gap_with_spin_orbit_eV": 1.92, "covalent_groups_of_non_metals_per_formula_unit": {"CN": 4, "C2H8N2": 2}, "dimensions_of_bonding": 1, "is_polar": false, "nearest_neighbours_Å": {"N–H": 1.02, "C–H": 1.09, "C–N": 1.16, "Au–C": 1.98, "Zn–N": 2.13}, "neighbours": {"Zn": "6 N (4 at 2.13 and 2 at 2.28 Å) [ZnN₆ octahedron, angles 83 to 97°]", "Au1 and Au2": "2 C at 1.98 Å (180° apart)", "C1 and C2": "1 N at 1.16 Å and 1 Au at 1.98 Å (N–C–Au 174 to 180°)", "C3": "2 H at 1.09 Å (108° apart), 1 N at 1.47 Å and 1 C at 1.52 Å (N–C–C 108°)", "N1": "1 C at 1.16 Å", "N2": "1 C at 1.16 Å and 1 Zn at 2.28 Å (C–N–Zn 150°)", "N3": "2 H at 1.02 Å (107° apart), 1 C at 1.47 Å and 1 Zn at 2.13 Å (C–N–Zn 106°)", "H1": "1 N at 1.02 Å, facing 1 N at 2.21 Å (N–H···N 137°)", "H2 and H3": "1 C at 1.09 Å", "H4": "1 N at 1.02 Å, facing 1 N at 2.92 Å (N–H···N 135°, beyond van der Waals contact)"}, "shortest_distances_of_other_pairs_Å": {"Au–Au": 3.1}, "lowest_mixture_of_other_formulas": [{"formula": "NH3", "space_group": "P2_13", "share_of_atoms": 0.343, "formation_energy_eV_per_atom": -0.365, "structure_is_from": "the Materials Project"}, {"formula": "C3H6N6", "space_group": "P2_1/c", "share_of_atoms": 0.214, "formation_energy_eV_per_atom": -0.23}, {"formula": "Zn(NH2)2", "space_group": "I4_1/acd", "share_of_atoms": 0.2, "formation_energy_eV_per_atom": -0.384, "structure_is_from": "the Materials Project"}, {"formula": "C", "share_of_atoms": 0.186}, {"formula": "Au", "share_of_atoms": 0.057}], "energy_above_that_mixture_meV_per_atom": 156}, "measured": ["Measured at 200 K: a = 10.475 Å, b = 13.207 Å, c = 6.390 Å and β = 119.65° (Inorganic Chemistry, 2011; COD 4324117). The relaxed volume is 7.0% smaller. In the measured cell, the relaxed fractional coordinates put every atom but H within 0.09 Å of its measured place, and every H within 0.22 Å. A measured place of H is often rough, above all where it was found with X-rays, which hardly see H and put it too near the atom that it is bonded to. One C atom's nearest N in the measured crystal lies at 1.13 Å, and in the relaxed one those two lie 1.16 Å apart. Either the calculation or the measurement may be at fault, since published coordinates are often much less sure than the cell.", "Measured: volume 10.98 Å³/atom (200 K, diffraction)."], "structure": {"cell": {"a": 10.383, "b": 13.021, "c": 6.194, "beta": 121.41}, "sites": [["Zn", "2a", 0, 0, 0], ["Au", "2b", 0, 0.5, 0], ["Au", "2d", 0, 0.5, 0.5], ["C", "4h", 0, 0.3479, 0.5], ["C", "4i", 0.2842, 0, 0.8949], ["C", "8j", 0.0847, 0.2156, 0.0929], ["N", "4h", 0, 0.2587, 0.5], ["N", "4i", 0.1615, 0, 0.8541], ["N", "8j", 0.1234, 0.1226, 0.2502], ["H", "8j", 0.0913, 0.1328, 0.3788], ["H", "8j", 0.119, 0.2859, 0.206], ["H", "8j", 0.1433, 0.2122, -0.0107], ["H", "8j", 0.2368, 0.1114, 0.3484]], "relaxed_in": "r²SCAN+rVV10", "before_relaxation": {"source": "a measured one from the Crystallography Open Database", "space_group": "C2/m", "cell": {"a": 10.475, "b": 13.207, "c": 6.39, "beta": 119.65}, "sites": [["Zn", "2a", 0, 0, 0], ["Au", "2b", 0, 0.5, 0], ["Au", "2d", 0, 0.5, 0.5], ["C", "4h", 0, 0.3489, 0.5], ["C", "4i", 0.2876, 0, 0.9009], ["C", "8j", 0.0823, 0.2135, 0.088], ["N", "4h", 0, 0.2634, 0.5], ["N", "4i", 0.1691, 0, 0.8649], ["N", "8j", 0.1171, 0.1213, 0.2363], ["H", "8j", 0.0869, 0.1293, 0.3499], ["H", "8j", 0.1087, 0.2721, 0.187], ["H", "8j", 0.1347, 0.2127, 0.002], ["H", "8j", 0.2175, 0.1084, 0.3144]]}}, "notes_on_the_results": {"notes": ["DFT reaches this structure both by itself and after a learned potential has taken the relaxation's first steps. No distortion of lower symmetry was looked for, except any that an order of spins or orbitals brings, so the crystal may be unstable against one.", "Its volume ends 7% smaller than in the measured structure from which it began. The calculation leaves out thermal and zero-point expansion.", "The strongest bonds, judged by their lengths, form chains and separate AuC₂N₂ groups, and the shortest contact between those is N–H at 2.21 Å. Between atoms other than H it is N–N at 3.04 Å.", "The formation energy is relative to hcp Zn, fcc Au, graphite, N₂ molecules and H₂ molecules.", "No moments survive from a start with parallel spins.", "The band gap is direct, at Γ."]}, "run_times": {"relaxation_and_ground_state": ["The learned potential PET-MAD, first guess at the structure, which DFT may not use (35 atoms): 14 s on 4 vCPUs (Intel Xeon).", "r²SCAN+rVV10 single point, 2 runs (35 atoms, 24 k-points, spin-polarised): 10 to 11 s each on 16 vCPUs (AMD EPYC).", "r²SCAN+rVV10 single point (35 atoms, 24 k-points): 10 s on 4 vCPUs (AMD EPYC).", "r²SCAN+rVV10 relaxation, 5 runs (35 atoms): from 11 s (24 k-points, 2 steps) to 18 s (24 k-points, 8 steps) on 16 vCPUs (AMD EPYC), summing to 73 s.", "r²SCAN+rVV10 single point with band energies, 2 runs (35 atoms, 24 k-points): 8 s (bands at 5 k-points) and 15 s (bands at 81 k-points) on 16 vCPUs (AMD EPYC).", "r²SCAN+rVV10+SOC single point with band energies, 2 runs (35 atoms, 24 k-points): 16 s (bands at 9 k-points) and 18 s (with a search for the band edges over many further k-points) on 16 vCPUs (AMD EPYC).", "Together these used 42 vCPU-minutes."]}}